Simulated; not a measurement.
{"formula": "FePd5As", "space_group": "P4/mmm", "property": "Bader charges", "method": {"name": "r²SCAN, with Bader's analysis of the density", "program": "our DFT code", "known_error": "In our tests on over 100 crystals, our DFT code's and VASP's mean charges of an element differed by 0.01 e in the median, and by about 0.3 e at most, in perchlorates, where our DFT code's match a calculation with all the electrons."}, "notes": ["Sites are numbered by element in the order of the structure's list, and are given only where an element's atoms differ by 0.05 e or more.", "A Bader charge is not an oxidation state: in a salt it's usually smaller, and in an alloy it also counts how the atoms share the space.", "Our own script averages the atoms' charges, and gives any maximum of the density on a bond between two like atoms of a non-metal or metalloid to those atoms.", "Electrons between the atoms, as in an electride, count as an atom's unless the density has a maximum there.", "The remaining notes are on the crystal's structure and ground state.", "r²SCAN can give a metal moments that are too large, or that the real one lacks, and can choose the wrong order."], "structure": {"cell": {"a": 3.936, "c": 6.92}, "sites": [["Fe", "1a", 0, 0, 0], ["Pd", "1c", 0.5, 0.5, 0], ["Pd", "4i", 0, 0.5, 0.2772], ["As", "1d", 0.5, 0.5, 0.5]], "relaxed_in": "r²SCAN", "starting_structure": "a calculated one from the Open Quantum Materials Database"}, "values": {"mean_charges_e": {"Fe": 0.86, "Pd": -0.21, "As": 0.17}, "charges_of_unlike_sites_e": {"Pd1": -0.29, "Pd2": -0.19}, "mean_basin_volumes_Å3": {"Fe": 11.1, "Pd": 16.4, "As": 14.3}}, "ground_state": {"method": "r²SCAN", "program": "our DFT code", "energy_above_hull_meV_per_atom": 0, "magnetic_order": "antiferromagnetic"}, "run_times": {"this_property": ["Our DFT code, r²SCAN single point with Bader charges (14 atoms, 400 k-points, spin-polarised): 31 s on 16 vCPUs (AMD EPYC)."]}}